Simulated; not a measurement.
{"formula": "KTeOF3", "space_group": "P4_2/n", "property": "band gap under pressure", "method": {"name": "r²SCAN, from cells of slightly less and more volume with the shape and atoms relaxed, at 0 K", "program": "dft", "known_error": "In our tests of r²SCAN on nine mostly stiff crystals without moments, the gap's dE/d ln V was on average 1.0 eV from the measured one and its dE/dP 7 meV per GPa, though a soft crystal's error per GPa can be many times that."}, "notes": ["The slopes leave out spin–orbit coupling, which can change them.", "The remaining notes are on the crystal's structure and ground state.", "The gap of a halide in r²SCAN is typically 25 to 35% too narrow, by our tests."], "caution": "Some of these results are doubtful; see the notes after them.", "values": {"gap_slope_with_pressure_meV_per_GPa": -32.8, "gap_slope_with_log_volume_eV": 0.84, "least_direct_gap_slope_with_log_volume_eV": 0.69, "hydrostatic_bulk_modulus_GPa": 25.4}, "structure": {"origin_choice": 2, "cell": {"a": 10.078, "c": 7.896}, "sites": [["K", "2a", 0.25, 0.25, 0.25], ["K", "2b", 0.25, 0.25, 0.75], ["K", "4c", 0, 0, 0], ["Te", "8g", 0.0939, 0.6192, 0.0397], ["O", "8g", 0.004, 0.0304, 0.6506], ["F", "8g", 0.0105, 0.2356, 0.3918], ["F", "8g", 0.0692, 0.256, 0.9887], ["F", "8g", 0.1055, 0.6888, 0.2796]], "relaxed_in": "r²SCAN", "starting_structure": "a measured one from the Crystallography Open Database"}, "ground_state": {"method": "r²SCAN", "program": "dft", "energy_above_hull_meV_per_atom": 0, "band_gap_eV": 4.88, "band_gap_with_spin_orbit_eV": 4.82, "magnetic_order": "none"}, "notes_on_the_results": {"notes": ["With 2% less and more volume (steps of 0.02 in ln V), and the shape and atoms relaxed, the pressure changes by +0.54 and −0.47 GPa, which is a bulk modulus of 25.4 GPa. Each 1% of volume changes a by 0.34% and c by 0.32%.", "The r²SCAN gap changes by −16 meV when squeezed and by +17 meV when stretched, so dE/d ln V is 0.84 eV and dE/dP is −32.8 meV per GPa.", "The least direct gap changes by −13 meV when squeezed and by +14 meV when stretched, so its dE/d ln V is 0.69 eV and its dE/dP is −27.1 meV per GPa.", "A slope of under 1 eV in the volume is within the method's error, so even its sign is unsure."]}, "run_times": {"this_property": ["r²SCAN relaxation in a fixed cell, 5 runs (48 atoms, 54 k-points): from 11 s (1 step) to 51 s (7 steps) on 16 vCPUs (AMD EPYC), summing to 2.8 min.", "r²SCAN single point with band energies, 3 runs (48 atoms, 3×3×3 k-mesh, bands at 17 k-points): 16 to 19 s each on 16 vCPUs (AMD EPYC), summing to 53 s.", "Together these used 59 vCPU-minutes."]}}